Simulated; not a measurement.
{"formula": "TiFeIrGe", "space_group": "F-43m", "property": "altermagnetism and spin splitting", "method": {"name": "r²SCAN", "program": "dft", "known_error": "Its classing of a given order agreed with a second analysis for all 137 antiferromagnets in our tests, so it is as sure as the calculated order and structure."}, "notes": ["The values leave out spin–orbit coupling.", "The remaining notes are on the crystal's structure and ground state.", "r²SCAN puts the magnetic metals Cr, Fe and Co too low in energy beside many of their compounds, so one that has been made can seem unstable, most of all where that element is among its competing phases.", "r²SCAN can give a metal moments that are too large, or that the real one lacks, and can choose the wrong order."], "caution": "The crystal's structure or ground state is in some doubt; see the notes after the results.", "structure": {"cell": {"a": 6.017}, "sites": [["Ti", "4a", 0, 0, 0], ["Fe", "4c", 0.25, 0.25, 0.25], ["Ir", "4d", 0.75, 0.75, 0.75], ["Ge", "4b", 0.5, 0.5, 0.5]], "relaxed_in": "r²SCAN", "starting_structure": "a calculated one from the Open Quantum Materials Database"}, "values": {"is_altermagnet": false, "largest_spin_moment_within_a_sphere_μB": 2.08}, "ground_state": {"method": "r²SCAN", "program": "dft", "energy_above_hull_meV_per_atom": 75, "magnetic_order": "antiferromagnetic"}, "notes_on_the_results": {"notes": ["In the calculated order, spins are opposed in 2/3 of the Fe–Fe pairs at 4.25 Å and in none at 6.02 Å. The real crystal's pattern can be another.", "It isn't an altermagnet, since a translation takes one spin's atoms to the other's, which makes the two spins' bands the same at every k-point. None of the orders that were searched is one.", "The remaining notes are on the crystal's structure and ground state.", "In its magnetic order, a distortion strains the crystal by up to 1.1%, which is averaged out in the structure that is given."]}}